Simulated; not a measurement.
{"title": "Selective deposition: a molecule's loss from a full layer of EtI [iodoethane] on amorphous Al₂O₃ with 7.2 OH per nm², by heat", "notation": "A star marks what is bound to the surface. Where an atom or a bond is called the face's, it may be the layer's.", "scope": "Only a few sorts of loss were searched, and “the by-product” is whatever leaves the layer. The molecule's going back as it came isn't among them. A step that takes a proton of the face's was tried only for a molecule with one nearby. No other isomer of what leaves was searched.", "series": [{"series": "Selective deposition: a molecule's loss from a layer of EtI [iodoethane] on each surface, by heat", "what_changes": "the surface"}, {"series": "Selective deposition: a molecule's loss from a layer of each inhibitor on amorphous Al₂O₃ with 7.2 OH per nm², by heat", "what_changes": "the inhibitor"}], "method": {"slab": "The slab was cut from a glass that the learned potential PET-MAD-S 1.6 quenched from the melt, and that r²SCAN+rVV10 relaxed to zero stress. Its lower part is held, and carries three split water molecules. That potential placed the water, and annealed the slab, and r²SCAN+rVV10 then chose among several forms. It carries a layer of C₂H₅ from EtI, held by C–O bonds, in place of some of the face's H (EtI + H* → C₂H₅* + HI), with 5 in the cell, or 4.5 per nm². Learned potentials proposed that packing, and it's full by our own criterion. For each sort of loss up to three molecules were tried, from the half that the potential finds better held (or the nearest pairs, for a disulfide), and the easiest is given. A weaker one may go sooner, and the last ones later. For this record DFT relaxed all but the 52 held atoms of the slab's 141 (Al₃₆C₁₀H₃₄O₆₁), in a periodic cell of 10.36 by 10.70 Å at 90° (1.11 nm²) that is 30 Å high.", "dft": "Plane-wave PAW DFT, with a cutoff of 540 eV (around which the plane waves fade out), the Γ point alone, Gaussian smearing of 0.01 eV and a dipole correction. Each gas is one molecule in a box, at the same cutoff. Structures were converged on r²SCAN+rVV10's own forces, to 0.03 eV/Å unless a doubt says otherwise, by our optimiser, in which a learned potential only chooses the next point. Each energy is then a single point with a search for lower electronic states, magnetic ones included. The values in HSE06-D3(BJ), optB88-vdW, rev-vdW-DF2 and ωB97M-V are such single points on r²SCAN+rVV10's structures, and not those methods' own minima or saddles.", "search_for_reactions": "The sorts of reaction were chosen by rule, from the molecule's groups and the face's sites. Each was searched with the potential PET-MAD (PET-MAD-S 1.6, learned from r²SCAN without spin), with D3(BJ) added, from many conformers at a few sites of each kind, by climbing from half-made bonds and by driving them. DFT followed the likeliest paths of the likeliest sorts, going by their tops and by how firmly their products are held. A product is its own path's, and a lower one may lie at another site. A saddle has a negative curvature in DFT, and was followed down on both sides. No barrier was searched for between the layer and a path's own start. A lower path, or another reaction altogether, may exist.", "warnings": "The optimiser's points go through the program's interface for dynamics, which can warn of a trajectory's energy whenever the search jumps to an unrelated structure. A real change of electronic state at a given structure shows against its single point, and is then listed as a doubt.", "states": "All of these are r²SCAN+rVV10's, unless a key names another method. An atom's number is its place in the cell, and a bonded neighbour is any atom within about 1.3 times the sum of the covalent radii, which at a saddle can be a mere contact. Energies count from the surface before the step, with any arriving gas far away. An imaginary wavenumber is from DFT's curvature along a direction that the optimiser's model gave, so its size is a lower limit. A slab's gap and edges are those of the whole thin slab at its k-points, surface states and underside included, so they aren't the material's own. Where a molecule has no bound empty level, its LUMO is a state of its box. The dipole is the whole cell's, and is positive where its positive end is on top. Positions are those of the molecule and the atoms that hold it, with the vacuum along +z."}, "known_errors": ["This method's transition states missed our check against measurements: r²SCAN+rVV10 put 18 of 19, mostly of small molecules on silicon and metals, lower against the gas than experiments do, and was off by 0.38 eV on average (76% of their mean size, or 3.7 decades in a rate at 250 °C), and rev-vdW-DF2 by 0.30 eV (59%). A second check judged r²SCAN+rVV10's mean errors by pass marks that we fixed beforehand. Its measurements are mostly of small molecules, and its desorptions mostly of weakly bound ones, near 200 K. The 55 free-energy barriers to desorption from metals were 22% off, mostly too high, which passes, but is no better than guessing one value for all (rev-vdW-DF2 was 30% off, mostly too low, and misses). Without Au and Ag r²SCAN+rVV10's error is 32%, which would miss. The 31 on bare oxides and graphite were 18% off, which passes (rev-vdW-DF2 was 29% off, and misses). The 20 prefactors of desorption were 1.5 decades off, mostly too high, which only just passes, but is no better than guessing one value for all. The 16 free-energy barriers to a first reaction on metals were 26% off, mostly too low, which misses (rev-vdW-DF2 was 26% off, mostly too low, and misses). The 14 free-energy barriers to a layer's decomposition on metals were 51% off, mostly too high, which misses, and is no better than guessing one value for all (rev-vdW-DF2 was 50% off, and misses). The worst was four times too high, in a perfect layer that left its fragments no free site, and 3 more layers gave no value. The 10 chances that a precursor reacts at a collision were 4.2 decades off, too high in 8, which misses, and is no better than guessing one value for all (rev-vdW-DF2 was 4.0 decades off, too high in 8, and misses). About half of those references are our estimates from the dose that saturates a face, whereas the calculation is for its best site. The 12 chances that H₂ or CH₄ reacts at a collision with a metal were 1.6 decades off, too high in 12, which passes (rev-vdW-DF2 was 1.0 decades off, too high in 10, and passes). The 43 full layers' densities were 27% off, which misses. On metals the outcome was right for 42 of 43 molecules that react on heating, and 18 of 27 that leave whole, which misses. Another 5 of its slowest cases hadn't ended. No rate was checked for a precursor of Mo, Ru or Hf, on a native oxide, or for any precursor on a layer.", "Outside the rates, energies are electronic ones, extrapolated to no smearing, with no zero-point, thermal or entropy terms and no spin–orbit coupling. They hold for this slab and coverage, and the slab's size wasn't varied for this case.", "The layer is one small, perfect patch, and its neighbours' rearranging adds noise to every energy. A molecule beside a gap, a step or an earlier loss may go much sooner. One that has made further bonds to the face or to its neighbours, which this layer leaves out, may go much later.", "These are calculated steps on ideal slabs, and no forecast of whether or where a film grows, even where the methods agree. A rule that we built on such steps called 22 of 50 published cases of selective deposition rightly (44%), where always saying “no selectivity” gets 25.", "The Al₂O₃ slab isn't in its lowest form. The values here count from the slab as it was prepared, unless they say otherwise."], "doubts": ["This is one patch of 1.1 nm² of one glass, whose sites differ from each other and from other patches'.", "Some of these results are doubtful; see the notes after them."], "notes_on_the_results": {"doubts": ["The layer is crowded, in that its weakest molecule gains 0.3 eV less than a lone one in r²SCAN+rVV10. Any one molecule's loss can relieve that, so a fast loss may only thin the layer."]}, "run_times": ["r²SCAN+rVV10 relaxation, with the learned potential PET-MAD choosing the steps, 3 runs (132 to 141 atoms): 47 to 127 s each on 16 vCPUs (AMD EPYC, Intel Xeon).", "r²SCAN+rVV10 single point, with a search for lower electronic states, 11 runs (132 to 141 atoms): 42 to 463 s each on 16 vCPUs (AMD EPYC, Intel Xeon).", "search for the step's paths with the learned potential PET-MAD and D3(BJ), 2 runs (141 atoms): 3,289 to 12,500 s each on 32 vCPUs (AMD EPYC).", "r²SCAN+rVV10 search for saddles and their ends in the DFT code, with the learned potential PET-MAD choosing the steps, 2 runs (141 atoms): 1,786 to 1,838 s each on 16 vCPUs (AMD EPYC, Intel Xeon).", "r²SCAN+rVV10 relaxation of a molecule in the DFT code, with the learned potential PET-MAD choosing the steps, 2 runs (6 to 9 atoms): 61 to 63 s each on 8 vCPUs (Intel Xeon).", "r²SCAN+rVV10 single point of a molecule in the DFT code, with a search for lower electronic states, 2 runs (6 to 9 atoms): 71 s each on 8 vCPUs (Intel Xeon).", "rev-vdW-DF2 single point of a molecule in the DFT code, with a search for lower electronic states, 2 runs (6 to 9 atoms): 19 to 42 s each on 8 vCPUs (Intel Xeon).", "optB88-vdW single point of a molecule in the DFT code, with a search for lower electronic states, 2 runs (6 to 9 atoms): 20 to 41 s each on 8 vCPUs (Intel Xeon).", "HSE06-D3(BJ) single point of a molecule in the DFT code, with a search for lower electronic states, 2 runs (6 to 9 atoms): 22 to 49 s each on 8 vCPUs (Intel Xeon).", "ωB97M-V single point of a molecule in the DFT code, with a search for lower electronic states, 2 runs (6 to 9 atoms): 124 to 172 s each on 8 vCPUs (Intel Xeon).", "rev-vdW-DF2 single point, with a search for lower electronic states (141 atoms): 85 s on 16 vCPUs (Intel Xeon).", "optB88-vdW single point, with a search for lower electronic states (141 atoms): 36 s on 16 vCPUs (AMD EPYC).", "HSE06-D3(BJ) single point, with a search for lower electronic states (141 atoms): 225 s on 16 vCPUs (AMD EPYC).", "ωB97M-V single point, with a search for lower electronic states (141 atoms): 381 s on 16 vCPUs (AMD EPYC).", "rev-vdW-DF2 single points on 3 structures in the DFT code, with a search for lower electronic states, 2 runs (141 atoms): 295 to 387 s each on 16 vCPUs (Intel Xeon).", "optB88-vdW single points on 3 structures in the DFT code, with a search for lower electronic states, 2 runs (141 atoms): 121 to 131 s each on 16 vCPUs (AMD EPYC).", "HSE06-D3(BJ) single points on 3 structures in the DFT code, with a search for lower electronic states, 2 runs (141 atoms): 522 to 572 s each on 16 vCPUs (AMD EPYC).", "ωB97M-V single points on 3 structures in the DFT code, with a search for lower electronic states, 2 runs (141 atoms): 1,783 to 3,373 s each on 16 vCPUs (AMD EPYC, Intel Xeon).", "r²SCAN+rVV10 force constants by finite differences in the DFT code, 4 runs (132 to 141 atoms): 192 to 714 s each on 16 vCPUs (AMD EPYC).", "r²SCAN+rVV10 force constants by finite differences in the DFT code (9 atoms): 486 s on 8 vCPUs (Intel Xeon)."]}